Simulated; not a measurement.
{"formula": "Y3CuAu2Cd2In", "space_group": "Amm2", "property": "optical response and colour of a metal", "method": {"name": "r²SCAN", "program": "dft", "known_error": "In our tests on 21 metals, its reflectance near 633 nm missed the measured one by 4 percentage points in the median, but by 19 to 28 in copper, TiN and AuAl₂, and in an earlier test by 38 in VN."}, "notes": ["The spectrum is that of independent particles, without local fields or spin–orbit coupling. The free electrons' damping isn't calculated, but taken as 0.1 eV. The transitions between bands are smeared by 0.1 eV, and their lifetimes, which would smooth peaks and dips, are left out.", "A reflectance is a flat surface's at normal incidence, and the colour is that of its mirror reflection in daylight. They and ε are means over polarisations. The film is free-standing and has that mean ε, and the sunlight is AM1.5G. The sphere is far smaller than the wavelength, and a value for a range is a mean over photon energy.", "r²SCAN puts the filled d bands of Au too high, so any transitions from them begin too low, in a true metal by some tenths of an eV.", "The lowest plasmon is taken as the first energy at which ε₁ rises through zero with an ε₂ under 2, or under 5 if that zero is sharp. The strongest peak of energy loss can lie far higher. Over 8 eV ε₁ often grazes zero, so the plasmon can be many eV wide, and another zero could have counted. Its energy hasn't been tested against measurement."], "structure": {"cell": {"a": 3.858, "b": 13.318, "c": 7.683}, "sites": [["Y", "2a", 0, 0, 0], ["Y", "4d", 0, 0.206, 0.3909], ["Cu", "2a", 0, 0, 0.5934], ["Au", "4e", 0.5, 0.1662, 0.0951], ["Cd", "4e", 0.5, 0.1228, 0.7174], ["In", "2b", 0.5, 0, 0.351]], "relaxed_in": "r²SCAN", "starting_structure": "a calculated one from the Open Quantum Materials Database"}, "values": {"unscreened_plasma_energy_of_free_electrons_eV": 3.97, "least_unscreened_plasma_energy_over_polarisations_eV": 2.99, "polarisation_of_plasmon_and_onset": "along a", "lowest_plasmon_eV": 11.66, "interband_onset_eV": null, "reflectance_percent": {"450 nm": 49, "550 nm": 55, "633 nm": 60, "650 nm": 59}, "permittivity_at_633_nm": {"ε1": -5.3, "ε2": 20}, "interband_ε2": {"0.5 eV": 42, "0.75 eV": 35, "1 eV": 31, "1.25 eV": 27, "1.5 eV": 23, "2 eV": 18, "3 eV": 11, "5 eV": 6.9}, "plasmonic_quality_−ε1/ε2_at_633_nm": 0.27, "colour_CIELAB": {"L*": 79, "a*": 2, "b*": 6, "C*": 6}, "sunlight_absorbed_by_an_opaque_piece_percent": 40, "daylight_through_a_10_nm_film_percent": 28, "width_of_hyperbolic_range_eV": 0.0, "absorption_of_a_small_sphere_in_water_um2_per_um3": {"400 to 700 nm": 20, "700 to 1350 nm": 5.6}, "mean_interband_ε2_from_800_to_2500_nm": 30}, "ground_state": {"method": "r²SCAN", "program": "dft", "energy_above_hull_meV_per_atom": 0, "magnetic_order": "none"}, "notes_on_the_results": {"notes": ["The free electrons' plasma energy is 3.97 eV (5.4 along a, 3.0 along b and 3.0 along c). The plasmon is given for light polarised along a, where the crystal conducts best. That polarisation's ε₁ first rises through zero at 3.40 eV, but with an ε₂ of 8.3 that is too damped to count as a plasmon. The lowest zero that is sharp, or has little loss, is the plasmon at 11.66 eV.", "Up to 8 eV, the mean ε₂ of the transitions between bands has a local peak of 4.5 at 7.0 eV. For light polarised along a, the ε₂ of the transitions between bands is already over 1 at 0.3 eV, the lowest energy that is looked at, so no onset is given. A clear window, in which it stays under 1 just above the plasmon, is looked for only where the plasmon lies under 5 eV.", "At 633 nm, by axis, ε is −9.6 + 14i along a, −0.58 + 18i along b and −5.6 + 26i along c. Depending on the polarisation, it reflects 65% along a, 53% along b and 62% along c, a contrast of 12 points.", "The absorption of a small sphere of it in water has no strong, clear peak between 0.5 and 5 eV, but rises to 72 μm² per μm³ by 5 eV. The sphere's plasmon needs ε₁ near −3.5 and a small ε₂.", "From 0.68 eV to 1.20 eV, ε₁ is negative for one polarisation and positive for another, and that is the widest of several such stretches. But to count as hyperbolic it has to be larger in size than ε₂ in both, and no such range is 0.05 eV wide. Within that stretch it comes nearest at 1.08 eV, where ε is −18 + 18i along a, 4.5 + 35i along b and −6.3 + 37i along c."]}, "run_times": {"this_property": ["r²SCAN single point with independent-particle optics (9 atoms, 288 k-points, 72-point k-mesh for the optics, 146 bands, k·p interpolation between the k-points): 2.7 min on 4 vCPUs (Intel Xeon)."]}}